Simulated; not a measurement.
{"formula": "CsV2OS2", "space_group": "P4/mmm", "property": "altermagnetism and spin splitting", "method": {"name": "r²SCAN", "program": "dft", "known_error": "Its classing of a given order agreed with a second analysis for all 137 antiferromagnets in our tests, so it is as sure as the calculated order and structure."}, "notes": ["In the calculated order, spins are opposed in all of the V–V pairs at 2.81 Å and in none at 3.97 Å. The real crystal's pattern can be another.", "The remaining notes are on the crystal's structure and ground state.", "Without a U, r²SCAN can turn an insulating sulfide or selenide with moments into a metal, as r²SCAN did GaV₄S₈ in our tests, though most such metals had no gap in HSE06 either.", "r²SCAN can give a metal moments that are too large, or that the real one lacks, and can choose the wrong order.", "r²SCAN's large moments on V made several metals' volumes over 5% too large in our tests."], "caution": "Some of these results are doubtful; see the notes after them.", "values": {"is_altermagnet": false, "largest_spin_moment_within_a_sphere_μB": 1.61, "best_other_order_less_best_altermagnet_meV_per_magnetic_atom": -2.2}, "structure": {"cell": {"a": 3.968, "c": 7.579}, "sites": [["Cs", "1a", 0, 0, 0], ["V", "2e", 0, 0.5, 0.5], ["O", "1b", 0, 0, 0.5], ["S", "2h", 0.5, 0.5, 0.2911]], "relaxed_in": "r²SCAN", "starting_structure": "a calculated one from the Materials Project"}, "ground_state": {"method": "r²SCAN", "program": "dft", "energy_above_hull_meV_per_atom": 0, "magnetic_order": "antiferromagnetic"}, "notes_on_the_results": {"notes": ["It isn't an altermagnet, since a translation takes one spin's atoms to the other's, which makes the two spins' bands the same at every k-point. Of the orders that were searched, the best altermagnet lies within 4 meV per V of it, which is too close to rank. That compares the best order of each sort on the structure and k-points of the search's rougher runs, and so leaves out what each gains by relaxing. The two oppose about the same shares of the near pairs of spins, so a list of orders by those shares may show them as one."]}}